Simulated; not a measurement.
{"formula": "Pt2ZrGa", "space_group": "P6_3/mmc", "property": "relaxed structure and formation energy", "method": {"name": "r²SCAN", "program": "our DFT code", "known_error": "On alloys and other crystals with few anions or none in our tests, it missed measured formation enthalpies by 0.05 eV per atom and volumes by 1.5% on average. Its competing phases and elements may have used any of our builds. Put on one zero, their energies agreed within 0.13 meV per atom in nine of ten, but about one magnetic run in fifty ended in another state."}, "notes": ["A learned potential took the relaxation's first steps, and DFT finished it. No distortion of lower symmetry was looked for, except any that an order of spins or orbitals brings, so the crystal may be unstable against one.", "The values with spin–orbit coupling rest on a further run, with no atom moved. All the others leave it out. In our tests on six compounds, our DFT code and VASP differed by 0.01 eV per atom on average in the coupling's effect on the formation energy.", "The hull is built from a list of measured and predicted phases of these elements, in the same method. Most of those were relaxed by a learned potential and then loosely by DFT, which in a few left the potential's cell as it was.", "In our tests the cohesive energies of 22 transition metals missed by 0.4 eV per atom on average, and a compound carries its elements' errors in proportion.", "The states at the Fermi level are averaged over about 0.1 eV.", "The formation energy is relative to fcc Pt, ω-Zr (lower in r²SCAN than its usual form) and α-Ga."], "caution": "Some of these results are doubtful; see the notes after them.", "values": {"formation_energy_eV_per_atom": -1.089, "energy_above_hull_meV_per_atom": 0, "cohesive_energy_eV_per_atom": 6.06, "band_gap_eV": 0.0, "states_at_fermi_level_per_eV_per_atom": 0.52, "unenhanced_sommerfeld_coefficient_mJ_per_K2_per_mol_of_atoms": 1.23, "density_g_per_cm3": 13.29, "volume_Å3_per_atom": 17.22, "magnetic_order": "none", "formation_energy_with_spin_orbit_eV_per_atom": -1.075, "band_gap_with_spin_orbit_eV": 0.0, "states_at_fermi_level_with_spin_orbit_per_eV_per_atom": 0.5, "dimensions_of_bonding": 3, "is_polar": false, "nearest_neighbours_Å": {"Pt–Ga": 2.59, "Pt–Zr": 2.85}, "neighbours": {"Pt": "3 Ga at 2.59 Å, 4 Pt (1 at 2.80 and 3 at 2.91 Å) and 4 Zr (3 at 2.85 and 1 at 2.92 Å)", "Zr": "8 Pt (6 at 2.85 and 2 at 2.92 Å) and 6 Ga at 3.29 Å", "Ga": "6 Pt at 2.59 Å and 6 Zr at 3.29 Å"}, "lowest_mixture_of_other_formulas": [{"formula": "ZrPtGa", "space_group": "P-62c", "share_of_atoms": 0.5, "formation_energy_eV_per_atom": -1.08, "structure_is_from": "the Materials Project"}, {"formula": "ZrPt3", "space_group": "P6_3/mmc", "share_of_atoms": 0.333, "formation_energy_eV_per_atom": -1.119, "structure_is_from": "the Materials Project"}, {"formula": "PtGa", "space_group": "P6_3/mmc", "share_of_atoms": 0.167, "formation_energy_eV_per_atom": -0.708, "structure_is_from": "Alexandria"}], "energy_above_that_mixture_meV_per_atom": -58}, "structure": {"cell": {"a": 4.29, "c": 8.645}, "sites": [["Pt", "4f", "1/3", "2/3", 0.5878], ["Zr", "2c", "1/3", "2/3", 0.25], ["Ga", "2a", 0, 0, 0]], "relaxed_in": "r²SCAN", "before_relaxation": {"source": "a guess, made by putting other elements into a known structure and scaling its cell", "space_group": "P6_3/mmc", "cell": {"a": 4.346, "c": 8.577}, "sites": [["Pt", "4f", "1/3", "2/3", 0.5891], ["Zr", "2c", "1/3", "2/3", 0.25], ["Ga", "2a", 0, 0, 0]]}}, "notes_on_the_results": {"notes": ["Learned potentials relaxed some other structures of this formula and put them higher, and DFT didn't calculate them, so one may still be lower. The nearest are in space groups Cmcm and Fm-3m, and are estimated to lie about 50 and 185 meV per atom higher.", "The relaxed crystal is itself among the listed phases, one from our own calculations.", "No lower state came from starting with parallel or opposed spins."]}, "run_times": {"relaxation_and_ground_state": ["The learned potential PET-MAD, first guess at the structure, which DFT may not use (8 atoms): 11 s on 4 vCPUs (Intel Xeon).", "Our DFT code, r²SCAN single point, 8 runs: from 9 s (8 atoms, 256 k-points, light settings) to 34 s (16 atoms, 128 k-points, spin-polarised, light settings) on 4 vCPUs (Intel Xeon), summing to 2.2 min.", "Our DFT code, r²SCAN single point, 2 runs (16 atoms, 128 k-points, spin-polarised, light settings): 10 to 21 s each on 16 vCPUs.", "Our DFT code, r²SCAN relaxation (8 atoms, 405 k-points, 5 steps): 18 s on 4 vCPUs (Intel Xeon).", "Our DFT code, r²SCAN single point with band energies (8 atoms, 405 k-points, bands at 147 k-points): 23 s on 4 vCPUs (Intel Xeon).", "Our DFT code, r²SCAN single point with density of states (8 atoms, 196 k-points, 1,568-point k-mesh for the density of states): 20 s on 4 vCPUs (Intel Xeon).", "Our DFT code, r²SCAN+SOC single point with density of states (8 atoms, 196 k-points, 1,568-point k-mesh for the density of states): 19 s on 16 vCPUs (Intel Xeon).", "Together these used 27 vCPU-minutes."]}}